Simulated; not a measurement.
{"formula": "PrOs4B4", "space_group": "P4_2/n", "property": "surface energy and work function", "of": {"face": "(1 1 0)", "terminations": ["Pr, with B at 0.63 Å beneath it as cut", "B, with Os at 0.71 Å beneath it as cut"]}, "method": {"name": "r²SCAN on a slab", "program": "our DFT code", "known_error": "In our r²SCAN tests, work functions were 0.2 eV too low on average and up to 0.7 (37 faces of 16 crystals), and five elements' mean surface energies within 21% of measurement; compounds' are untested."}, "notes": ["The surface stress is rough: in our test on one face of a metal, it went from 0.8 to 1.9 N/m with the mesh and the thickness.", "The cut breaks 18.6 Pr–B (2.93 to 3.08 Å), 18.6 Pr–Os (3.22 to 3.23 Å), 9.3 Os–B (2.16 Å), 4.7 B–B (1.78 Å) and 4.7 Os–Os (2.93 Å) bonds per nm², besides 9.3 Pr–B (3.47 Å) contacts, for the two new faces together.", "The slab's two sides differ, so its energy and stress are their means, and any pair of numbers is in the order of the terminations.", "The slab is bare and stoichiometric. A learned potential (PET-OMat) chose its cut and starting positions, from which r²SCAN relaxed it, with its middle held. A reconstruction may have been missed, and no other thickness was tried.", "The values leave out spin–orbit coupling.", "The remaining notes are on the crystal's structure and ground state.", "Pr is calculated as trivalent, with its 4f electrons held in the core, so their moment and levels are left out. Its PAW file is pslibrary's, regenerated with an added f projector that was set by agreement with VASP.", "The ground state's values with spin–orbit coupling are our DFT code's without it, plus the changes that VASP finds in r²SCAN, since our DFT code can't add it with our PAW files that hold 4f electrons in the core."], "structure": {"origin_choice": 2, "cell": {"a": 7.613, "c": 3.986}, "sites": [["Pr", "2a", 0.25, 0.25, 0.25], ["Os", "8g", 0.1044, 0.6442, 0.1395], ["B", "8g", 0.0314, 0.9145, 0.1406]], "relaxed_in": "r²SCAN", "starting_structure": "a calculated one from the Materials Project", "slab": {"atoms": 36, "thickness_A": 10.8, "surface_cell": {"a": 3.99, "b": 10.77, "gamma": 90.0}}}, "values": {"mean_surface_energy_J_per_m2": 2.31, "work_function_eV": [2.19, 5.23], "mean_tensile_surface_stress_averaged_over_directions_N_per_m": -0.4, "outer_atoms_move_out_from_slab_middle_A": [{"Pr": -0.21}, {"B": -0.38}]}, "ground_state": {"method": "r²SCAN", "program": "our DFT code", "energy_above_hull_meV_per_atom": 0, "magnetic_order_without_4f_moments": "none"}, "notes_on_the_results": {"notes": ["Another cut of this face gives 2.25 J/m²."]}, "run_times": {"this_property": ["The learned potential PET-OMat, first guess at the structure, which DFT may not use (18 atoms): 6 s on 4 vCPUs (Intel Xeon).", "The learned potential PET-OMat, screening and relaxations of candidate slabs, 3 runs (at most 112 atoms): from 89 s (1 face) to 7.3 min (13 faces) on 16 vCPUs, summing to 11 min.", "Our DFT code, r²SCAN relaxation in a fixed cell, 5 runs (cell with vacuum): from 76 s (54 atoms, 25 k-points, 8 steps) to 2.2 min (72 atoms, 25 k-points, 7 steps) on 16 vCPUs (Intel Xeon), summing to 8.8 min.", "Our DFT code, r²SCAN single point, 10 runs: from 19 s (18 atoms, 1,008 k-points) to 2.3 min (36 atoms, 546 k-points) on 16 vCPUs, summing to 13 min.", "Together these used 8.6 vCPU-hours.", "These runs were for 5 cuts of its faces together."]}}